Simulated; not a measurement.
{"formula": "Pt2Au7", "space_group": "P-62m", "property": "Mössbauer parameters", "of": {"nucleus": "197Au"}, "method": {"name": "r²SCAN", "program": "dft", "known_error": "Those of linear gold(I) were 11 to 38% too small, and those of square-planar gold(III) up to 1.9 mm/s off, most of all where the measured one is near zero."}, "notes": ["Spin–orbit coupling is left out, which can move the gradients at and beside Pt and Au. In our tests it moved some heavy elements' by next to nothing, and Bi's in Bi₂Se₃ by over half."], "caution": "Some of these results are doubtful; see the notes after them.", "structure": {"cell": {"a": 7.965, "c": 2.812}, "sites": [["Pt", "2c", "1/3", "2/3", 0], ["Au", "1b", 0, 0, 0.5], ["Au", "3f", 0.3113, 0, 0], ["Au", "3g", 0.6388, 0, 0.5]], "relaxed_in": "r²SCAN", "starting_structure": "a calculated one from the Alexandria database"}, "values": {"sites": {"Au1": {"isomer_shift_mm_per_s": null, "quadrupole_splitting_mm_per_s": -0.09}, "Au2": {"isomer_shift_mm_per_s": null, "quadrupole_splitting_mm_per_s": 0.31, "Vzz_1e21_V_per_m2": 2.62, "asymmetry": 0.8, "Vzz_axis": "along c (towards a neighbouring Au)"}, "Au3": {"isomer_shift_mm_per_s": null, "quadrupole_splitting_mm_per_s": 0.59, "Vzz_1e21_V_per_m2": 5.45, "asymmetry": 0.4, "Vzz_axis": "at right angles to c (towards a neighbouring Au)"}}}, "ground_state": {"method": "r²SCAN", "program": "dft", "energy_above_hull_meV_per_atom": 68, "magnetic_order": "none"}, "notes_on_the_results": {"notes": ["The parameters are for atoms at rest. Velocities are for the γ ray of 77.3 keV. The splitting has the sign of eQVzz, for the ground level's tabulated quadrupole moment Q of +547 mb (Stone, IAEA, INDC(NDS)-0833, 2021). A site's number counts its element's sites in the structure's order.", "At Au1 the isomer shift comes out as −0.50 mm/s.", "At Au1, a coarser mesh of k-points changes the quadrupole splitting by 0.07 mm/s.", "So its gradient, in 10²¹ V/m², isn't given as a value: Vzz = −0.89 along c (towards a neighbouring Au) and η = 0.", "At Au2 the isomer shift comes out as −0.57 mm/s.", "At Au2, a coarser mesh of k-points changes the quadrupole splitting by 0.02 mm/s.", "At Au3 the isomer shift comes out as −1.07 mm/s.", "By Löwdin's projections in the DFT code, Au1's d orbitals hold 9.77 electrons, and dxy + dx²−y² − (dxz + dyz)/2 − dz² is 0.00, with z along the axis of Vzz; Au2's d orbitals hold 9.75 electrons, and dxy + dx²−y² − (dxz + dyz)/2 − dz² is −0.01, with z along the axis of Vzz; Au3's d orbitals hold 9.75 electrons, and dxy + dx²−y² − (dxz + dyz)/2 − dz² is −0.02, with z along the axis of Vzz. These counts move charge from anions to cations, so they compare only between sites with like neighbours, and to about 0.03 electron. A positive imbalance makes Vzz more positive, but uneven p orbitals, which aren't counted, often outweigh it.", "The isomer shift is against a source in Pt, from the density at the nucleus by a straight line that is fitted to the measured shifts of 12 sites. It misses those by nearly a fifth of their range, so the shift isn't given as a value."]}, "run_times": {"this_property": ["r²SCAN single point with electric field gradients (9 atoms, 3,509 k-points): 93 s on 4 vCPUs (Intel Xeon).", "r²SCAN single point with electric field gradients on a coarser k-mesh as a check (9 atoms, 1,472 k-points): 60 s on 4 vCPUs (Intel Xeon).", "r²SCAN single point (9 atoms, 833 k-points): 28 s on 4 vCPUs (AMD EPYC).", "Together these used 12 vCPU-minutes."]}}